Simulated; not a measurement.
{"formula": "Pd9AuBi2", "space_group": "P4/mmm", "property": "optical response and colour of a metal", "method": {"name": "r²SCAN", "program": "dft", "known_error": "In our tests on 21 metals, its reflectance near 633 nm missed the measured one by 4 percentage points in the median, but by 19 to 28 in copper, TiN and AuAl₂, and in an earlier test by 38 in VN."}, "notes": ["The spectrum is that of independent particles, without local fields or spin–orbit coupling. The free electrons' damping isn't calculated, but taken as 0.1 eV. The transitions between bands are smeared by 0.1 eV, and their lifetimes, which would smooth peaks and dips, are left out.", "A reflectance is a flat surface's at normal incidence, and the colour is that of its mirror reflection in daylight. They and ε are means over polarisations. The film is free-standing and has that mean ε, and the sunlight is AM1.5G. The sphere is far smaller than the wavelength, and a value for a range is a mean over photon energy.", "The lowest plasmon is taken as the first energy at which ε₁ rises through zero with an ε₂ under 2, or under 5 if that zero is sharp."], "values": {"unscreened_plasma_energy_of_free_electrons_eV": 2.57, "least_unscreened_plasma_energy_over_polarisations_eV": 2.33, "polarisation_of_plasmon_and_onset": "across c", "lowest_plasmon_eV": null, "interband_onset_eV": null, "reflectance_percent": {"450 nm": 63, "550 nm": 67, "633 nm": 65, "650 nm": 65}, "permittivity_at_633_nm": {"ε1": -7.8, "ε2": 29}, "interband_ε2": {"0.5 eV": 61, "0.75 eV": 58, "1 eV": 72, "1.25 eV": 58, "1.5 eV": 44, "2 eV": 29, "3 eV": 12, "5 eV": 5.9}, "plasmonic_quality_−ε1/ε2_at_633_nm": 0.26, "colour_CIELAB": {"L*": 85, "a*": -1, "b*": 3, "C*": 3}, "sunlight_absorbed_by_an_opaque_piece_percent": 34, "daylight_through_a_10_nm_film_percent": 16, "width_of_hyperbolic_range_eV": 0.0, "absorption_of_a_small_sphere_in_water_um2_per_um3": {"400 to 700 nm": 13, "700 to 1350 nm": 3.0}, "mean_interband_ε2_from_800_to_2500_nm": 60}, "structure": {"cell": {"a": 4.051, "c": 12.172}, "sites": [["Pd", "1a", 0, 0, 0], ["Pd", "2e", 0, 0.5, 0.5], ["Pd", "2g", 0, 0, 0.3358], ["Pd", "4i", 0, 0.5, 0.1614], ["Au", "1c", 0.5, 0.5, 0], ["Bi", "2h", 0.5, 0.5, 0.3223]], "relaxed_in": "r²SCAN", "starting_structure": "a calculated one from the Alexandria database"}, "ground_state": {"method": "r²SCAN", "program": "dft", "energy_above_hull_meV_per_atom": 5, "magnetic_order": "none"}, "notes_on_the_results": {"notes": ["The free electrons' plasma energy is 2.57 eV (2.7 across c and 2.3 along c). The plasmon is given for light polarised across c, where the crystal conducts best. That polarisation's ε₁ first rises through zero at 0.28 eV, but with an ε₂ of 93 that is too damped to count as a plasmon. That polarisation has no plasmon up to 24 eV.", "Up to 8 eV, the mean ε₂ of the transitions between bands has a local peak of 73 at 1.0 eV. For light polarised across c, the ε₂ of the transitions between bands is already over 1 at 0.3 eV, the lowest energy that is looked at, so no onset is given.", "At 633 nm, depending on the polarisation, it reflects 64% across c and 68% along c, a contrast of 4 points.", "The absorption of a small sphere of it in water has no strong, clear peak between 0.5 and 5 eV, but rises to 82 μm² per μm³ by 5 eV. The sphere's plasmon needs ε₁ near −3.5 and a small ε₂.", "From 1.15 eV to 1.25 eV, ε₁ is negative for one polarisation and positive for another, and that is the widest of several such stretches. But to count as hyperbolic it has to be larger in size than ε₂ in both, and no such range is 0.05 eV wide. Within that stretch it comes nearest at 1.19 eV, where ε is −3.7 + 59i across c and 4.3 + 72i along c."]}, "run_times": {"this_property": ["r²SCAN single point with independent-particle optics (12 atoms, 288 k-points, 211 bands, k·p interpolation between the k-points): 3.2 min on 4 vCPUs (Intel Xeon)."]}}